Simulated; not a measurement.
{"formula": "ScPt2Sn", "space_group": "Cmcm", "property": "orbital make-up of the electronic states", "method": {"name": "r²SCAN, with Löwdin's projections of the states", "program": "our DFT code", "known_error": "In our tests on 61 crystals, our DFT code and VASP agreed within 0.05 eV on a centre and 1 point on a share nine times in ten, but another choice of orbitals often changes a share by 10 to 60% of itself, and typically moves a centre by 0.1 eV, or by 0.3 for an early metal's d and 0.7 for a metal's p."}, "notes": ["Our DFT code projects the states on free atoms' orbitals, made orthogonal by Löwdin's method, and our own script averages over energy, so counts and shares are approximate.", "A shell's centre is the mean energy of the middle 80% of its filled states, over all its element's atoms, and its marks are the means around their 10% and 90% points. Its count includes its share of the bonds, so a formally empty shell has one too.", "Energies are from the Fermi level, and states are counted down to −12 eV, or −17 for Sc 3d, Sn 5s and Sn 5p. A shell may have gaps between its marks, so its centre is a mean and needn't be a level. Weight in a distant band can pull a mark far out, and the centre too.", "Densities of states are of both spins, and are converged to about 5%, except beside narrow peaks and in dips. Those at the Fermi level are averaged over about 0.1 eV, so beside a steep edge they take in its tail.", "The rest of the states lies in shells that aren't named, such as most elements' outer s, or in no orbital, as between the atoms. Most metals' empty p shells aren't projected on, so their neighbours' counts and shares take in part of that weight.", "The d shell of Sc is wide enough to take in part of the neighbours' states, so its weight in the filled states and at the Fermi level can be too high.", "These states are calculated without spin–orbit coupling, which would split Pt 5d and Sn 5p."], "caution": "The crystal's structure or ground state is in some doubt; see the notes after the results.", "structure": {"cell": {"a": 3.451, "b": 12.054, "c": 7.149}, "sites": [["Sc", "4c", 0, 0.0253, 0.25], ["Pt", "8f", 0, 0.3866, 0.0498], ["Sn", "4c", 0, 0.7532, 0.25]], "relaxed_in": "r²SCAN", "starting_structure": "a calculated one from the Alexandria database"}, "values": {"filled_shells": {"Sc 3d": {"electrons_per_atom": 1.8, "centre_eV": -2.78, "lower_mark_eV": -5.4, "upper_mark_eV": -0.4}, "Pt 5d": {"electrons_per_atom": 9.0, "centre_eV": -3.56, "lower_mark_eV": -5.2, "upper_mark_eV": -1.8}, "Sn 5s": {"electrons_per_atom": 1.5, "centre_eV": -7.93, "lower_mark_eV": -10.2, "upper_mark_eV": -2.1}, "Sn 5p": {"electrons_per_atom": 2.8, "centre_eV": -3.87, "lower_mark_eV": -7.0, "upper_mark_eV": -0.7}}, "states_at_the_fermi_level_per_eV_per_atom": 0.31, "mean_states_per_eV_per_atom_in_ranges_from_the_fermi_level": {"−1.5 to 0 eV": 0.45, "−0.3 to 0 eV": 0.38, "0 to 0.3 eV": 0.32, "0 to 1.5 eV": 0.38}, "shares_at_the_fermi_level_percent": {"Pt 5d": 31, "Sn 5p": 25, "Sc 3d": 25, "Sn 5s": 4, "the rest": 15}, "states_at_the_fermi_level_per_eV_per_atom_of_its_element": {"Sc 3d": 0.3, "Pt 5d": 0.19, "Sn 5s": 0.048, "Sn 5p": 0.31}}, "ground_state": {"method": "r²SCAN", "program": "our DFT code", "energy_above_hull_meV_per_atom": 34, "magnetic_order": "none"}, "repeats": [{"of": "the analysis of the shells", "report": ["Our own script projected VASP's r²SCAN states of our DFT code's structure on free atoms' orbitals, made orthogonal by Löwdin's method, so counts and shares are approximate.", "Filled states per atom, of the shells that this analysis covers, with their centre, and in brackets their mean energies around the 10% and the 90% mark: Sc 3d, 1.8 electrons at −2.78 eV (−5.44 to −0.42); Pt 5d, 9.0 electrons at −3.56 eV (−5.18 to −1.84); Sn 5s, 1.5 electrons at −7.88 eV (−10.21 to −2.01); Sn 5p, 2.7 electrons at −3.86 eV (−6.96 to −0.65).", "Energies are from the Fermi level, and states are counted down to −12 eV, or −17 for Sc 3d, Sn 5s and Sn 5p. A shell may have gaps between its marks, and a little weight in a distant band can pull either one far out. The d shell of Sc is wide enough to take in part of its neighbours' states, so its count can be too high."]}, {"of": "the analysis of the Fermi level", "report": ["Our own script projected VASP's r²SCAN states of our DFT code's structure on free atoms' orbitals, made orthogonal by Löwdin's method, so counts and shares are approximate.", "States at the Fermi level, per eV and per atom of each element: Sc 3d 0.300, Pt 5d 0.191, Sn 5s 0.049 and Sn 5p 0.308. So the states there are 25% Sc 3d, 31% Pt 5d, 4% Sn 5s, 25% Sn 5p and 15% in other orbitals. The d shell of Sc is wide enough to take in part of its neighbours' states, so its share can be too high.", "All the states, of both spins, per eV and atom: 0.306 at the Fermi level. Below it they average 0.381 over 0.3 eV and 0.446 over 1.5 eV, and above it 0.315 and 0.377.", "Within 1.5 eV of the Fermi level, and averaged over about 0.1 eV, that density is highest (0.56) at the lower end of that range. It is lowest (0.31) at the Fermi level."]}], "notes_on_the_results": {"notes": ["Within 1.5 eV of the Fermi level the density of states, per eV and atom and averaged over about 0.1 eV, is highest (0.56) at the lower end of that range. Within 1.5 eV of the Fermi level it is lowest (0.31) at +0.10 eV.", "The remaining notes are on the crystal's structure and ground state.", "Another structure of this formula, one built by analogy with a form of YPt₂Sn, in space group P6_3/mmc, lies 19 meV per atom below the crystal."]}, "run_times": {"this_property": ["Our DFT code, r²SCAN single point with density of states (8 atoms, 605 k-points, 3,600-point k-mesh for the density of states): 31 s on 16 vCPUs (AMD EPYC)."]}}